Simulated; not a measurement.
{"formula": "NiCoAsO6", "space_group": "P-31c", "property": "plasma frequency and Fermi velocity", "method": {"name": "r²SCAN+U (U = 2.4 eV on Ni and 2.3 eV on Co)", "program": "The DFT code and BoltzTraP2 26.3.1", "known_error": "In our tests on 28 metals, its plasma frequencies missed the measured ones by 13% in the median and were mostly too high, most of all in the magnets Fe and FeSn, at 1.7 and 2.6 times the measured."}, "notes": ["BoltzTraP2 interpolated the bands from 1102 irreducible k-points. The sums over the Fermi surface are at 300 K, without spin–orbit coupling. The plasma frequency is Drude's, unscreened. All electrons are taken to have one mean free path λ, which isn't calculated. Correlations that make electrons heavier are left out.", "These figures depend on the U, and this method can leave a real Mott insulator metallic.", "These are the figures of the magnetic order that is given, and can change much with that order.", "The remaining notes are on the crystal's structure and ground state.", "r²SCAN+U can choose the wrong magnetic order, or give one to a crystal that really has none."], "caution": "The crystal's structure or ground state is in some doubt; see the notes after the results.", "values": {"plasma_frequency_eV": 1.5, "rms_fermi_velocity_1e5_m_per_s": 1.44, "resistivity_times_mean_free_path_1e-16_ohm_m2": 33.2, "lowest_plasma_frequency_eV": 1.28, "highest_plasma_frequency_eV": 1.86, "resistivity_times_mean_free_path_along_best_axis_1e-16_ohm_m2": 23.7, "resistivity_times_mean_free_path_along_worst_axis_1e-16_ohm_m2": 41.5, "spin_polarisation_of_current_percent": -100}, "structure": {"cell": {"a": 4.79, "c": 8.529}, "sites": [["Ni", "2b", 0, 0, 0], ["Co", "2c", "1/3", "2/3", 0.25], ["As", "2d", "2/3", "1/3", 0.25], ["O", "12i", 0.0041, 0.3549, 0.6348]], "relaxed_in": "r²SCAN+U (U = 2.4 eV on Ni and 2.3 eV on Co)", "starting_structure": "a calculated one from the Alexandria database"}, "ground_state": {"method": "r²SCAN+U", "program": "dft", "energy_above_hull_meV_per_atom": 129, "magnetic_order": "ferromagnetic"}, "notes_on_the_results": {"notes": ["The plasma frequency is 1.28 eV in the ab plane and 1.86 along c, with a root mean square of 1.50.", "The resistivity times λ is 41.5 × 10⁻¹⁶ Ω m² in the ab plane and 23.7 along c, with a harmonic mean of 33.2.", "The mean plasma frequency is 0.00 eV for the majority spin and 1.50 eV for the minority spin, which add in squares. In these sums the two spins have 0.00 and 0.39 states per eV and atom. With one relaxation time, the current's spin polarisation is 100%, in favour of the minority spin.", "The remaining notes are on the crystal's structure and ground state.", "The Ni and Co ions lie on a symmetry axis and, by a rough count from the net moment, may have their d level partly filled, and no run started from a Jahn–Teller distortion that alternates from ion to ion. So r²SCAN+U could have missed a gap that needs such a distortion, or an order of the orbitals or charges.", "The crystal comes out as a metal with its U, which suits insulators: a U favours moments, and an order of charges or orbitals that would open a gap can be missed."]}, "run_times": {"this_property": ["r²SCAN+U single point with band energies, 9 runs (18 atoms, 768 k-points, spin-polarised): from 29 s (bands at 72 k-points) to 54 s (bands at 168 k-points) on 16 vCPUs (AMD EPYC), summing to 6.8 min.", "BoltzTraP2, band interpolation and Boltzmann transport, 4 runs (18 atoms, 8 bands): from 3 s (72 irreducible k-points) to 10 s (1,102 irreducible k-points) on 4 vCPUs (Intel Xeon), summing to 21 s.", "Together these used 1.8 vCPU-hours."]}}